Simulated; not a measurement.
{"formula": "RbMgRu2O8", "space_group": "P-3", "property": "magnetic ground state among collinear orders", "method": {"name": "r²SCAN", "program": "dft", "known_error": "On oxides and halides that come out as metals without a U in our tests, it told rightly whether a magnet has a net moment or is an antiferromagnet in 25 of 44, and gave moments to 32 of 38 that have no magnetic order. Its competing phases and elements may have used any of our builds. Put on one zero, their energies agreed within 0.13 meV per atom in nine of ten, but about one magnetic run in fifty ended in another state."}, "notes": ["The moments are spins alone, and a site's is that within a sphere whose radius is about 0.4 of its atom's shortest bond. That holds only a third to three quarters of a 4d or 5d ion's spin.", "A label such as O1 counts that element's sites, in the structure's order.", "The polarisation is averaged over about 0.1 eV.", "Without a U, r²SCAN can turn an insulating oxide or halide with moments into a metal.", "r²SCAN can give a metal moments that are too large, or that the real one lacks, and can choose the wrong order."], "caution": "Some of these results are doubtful; see the notes after them.", "structure": {"cell": {"a": 5.441, "c": 7.771}, "sites": [["Rb", "1a", 0, 0, 0], ["Mg", "1b", 0, 0, 0.5], ["Ru", "2d", "1/3", "2/3", 0.2724], ["O", "2d", "1/3", "2/3", 0.05], ["O", "6g", 0.07, 0.3308, 0.341]], "relaxed_in": "r²SCAN", "starting_structure": "a calculated one from the Alexandria database"}, "values": {"magnetic_order": "ferromagnetic", "kind_of_order_is_decided_in_this_method": false, "net_moment_μB_per_formula_unit": 3.0, "magnetisation_T": 0.18, "site_moments_μB": {"Ru": 0.59, "O1": 0.17, "O2": 0.12}, "spin_polarisation_at_fermi_level_percent": 100, "whole_band_gap_of_the_insulating_spin_eV": 2.95, "list_of_orders": [{"order": "parallel spins", "energy_meV_per_magnetic_atom": 0}, {"order": "spins opposed in none of the Ru–Ru pairs at 4.70 Å, all at 4.72 Å and none at 5.26 Å", "energy_meV_per_magnetic_atom": 1.9}, {"order": "spins opposed in none of the Ru–Ru pairs at 4.70 Å, none at 4.72 Å and all at 5.26 Å", "energy_meV_per_magnetic_atom": 2.7}, {"order": "spins opposed in all of the Ru–Ru pairs at 4.70 Å, none at 4.72 Å and half at 5.26 Å", "energy_meV_per_magnetic_atom": 8.0}]}, "ground_state": {"method": "r²SCAN", "program": "dft", "energy_above_hull_meV_per_atom": 75}, "notes_on_the_results": {"notes": ["By their coarse meshes of k-points, the list's energies can be several meV off.", "The magnetic order is undecided, since the lowest states are too close to rank with confidence. One of them has opposed spins and no net moment, and the values are for another.", "This is the lowest state found from 19 collinear starts. The list's distances and energies, per Ru, are from rougher runs with fewer k-points, on one structure close to the final one. With the two compared states relaxed and with the full k-points, the best other state lies 2.0 meV per Ru higher. The list leaves out further states, from +14.9 up.", "A distortion to a lower symmetry strains the crystal by up to 0.7% and shifts atoms by up to 0.05 Å, which is averaged out in the structure that is given.", "The ground state's Fermi level lies about 0.1 eV below a gap of about 0.6 eV, with 1 hole between them for every 12 atoms. It is a half-metal, with its gap in the minority spin.", "The ground state leaves out spin–orbit coupling, which is strong on Ru, and can change or remove the moments, and with them the order and any gap."]}}